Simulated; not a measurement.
{"formula": "BaMo2O4(PO4)2", "space_group": "P2_1/c", "property": "large polarons", "method": {"name": "r²SCAN, by Fröhlich's model and Feynman's solution of it, from the band masses, the Born charges and the vibrations at Γ", "program": "dft", "known_error": "In our tests on six simple semiconductors and halides, the electrons' coupling lay within 20% of the value that follows from measurements in five (listed by Devreese, arXiv:cond-mat/0004497) and was half of it in CuCl (whose measured phonon we took from memory), and holes, edges of d or f bands and compounds of Pb, Bi or Po weren't tested."}, "notes": ["Masses are in electron masses, at the polar phonons' energy from each band edge, and α is the Fröhlich coupling. The model leaves out short-range forces, which can trap a carrier whatever its α.", "Here k is in the reciprocal vectors of the cell that is given.", "The remaining notes are on the crystal's structure and ground state.", "In a wide-gap oxide of Ti, V, Nb, Ta, Mo or W, the gap in r²SCAN is typically 0 to 15% below the measured edge of absorption, by our tests."], "structure": {"cell": {"a": 6.396, "b": 7.174, "c": 10.045, "beta": 95.04}, "sites": [["Ba", "2a", 0, 0, 0], ["Mo", "4e", 0.273, 0.0324, 0.6745], ["P", "4e", 0.2356, 0.0554, 0.344], ["O", "4e", 0.0437, 0.5745, 0.8156], ["O", "4e", 0.2197, 0.1644, 0.4731], ["O", "4e", 0.231, 0.6808, 0.1016], ["O", "4e", 0.2499, 0.1784, 0.2203], ["O", "4e", 0.3155, 0.5226, 0.3394], ["O", "4e", 0.4335, 0.5709, 0.857]], "relaxed_in": "r²SCAN", "starting_structure": "a measured one from the Crystallography Open Database"}, "values": {"electron_frohlich_coupling": 10.8, "electron_polaron_binding_meV": null, "electron_polaron_mass_m_e": null, "hole_frohlich_coupling": null, "hole_polaron_binding_meV": null, "hole_polaron_mass_m_e": null, "mean_longitudinal_polar_phonon_meV": 55}, "ground_state": {"method": "r²SCAN", "program": "dft", "energy_above_hull_meV_per_atom": 0, "magnetic_order": "none"}, "notes_on_the_results": {"notes": ["ε∞ is 3.40 and ε₀ is 11.3, and 1/ε∞ − 1/ε₀, as a mean over directions, is 0.205. The longitudinal polar modes that screen most lie between 14 and 138 meV. One mean stands for them only roughly.", "Electrons, at a point near k = (0.37, 0.29, −0.28): the conductivity mass is 4.9, and α uses ⟨√m⟩² = 8.8. Summed over the polar modes, α is 10.78, and with a mean phonon of 52 meV the length √(ħ/2mω) is 2.9 Å. The polaron is bound by 790 meV, and its mass is 3600. With the band's anisotropy, the coupling is taken to add to the polaron's mass as α = 14.78 would in a round band. By direction and band, the masses run from about 2.2 to 47 or more, so one mass stands for them only roughly. The polaron's binding and mass count as no value, since so strongly coupled a carrier may well trap itself and hop, which a large polaron's model doesn't describe.", "Holes, at the zone-boundary point k = (0, 0.5, 0): the conductivity mass is 7.2, and α uses ⟨√m⟩² = 12, over 2 bands. Summed over the polar modes, α is 12.87, and with a mean phonon of 52 meV the length √(ħ/2mω) is 2.4 Å. The polaron is bound by 1060 meV, and its mass is 13000. With the band's anisotropy, the coupling is taken to add to the polaron's mass as α = 17.91 would in a round band. The bands' mixing, which is left out, would make the polaron heavier. By direction and band, the masses run from about 2.9 to 350 or more, so one mass stands for them only roughly. The polaron's binding and mass are unsure, since so strongly coupled a carrier may well trap itself and hop, which a large polaron's model doesn't describe. None of these numbers for the holes counts as a value, since in some directions their band turns back short of the energy at which its mass is fitted, which can make the conductivity mass several times too light."]}, "run_times": {"this_property": ["r²SCAN DFPT Γ-point phonons, permittivity and Born charges with their ground state (34 atoms, 24 k-points, further k-points of its own for the field's response): 1.9 min on 16 vCPUs (AMD EPYC).", "r²SCAN single point with band energies, 2 runs (34 atoms, 24 k-points): 24 s (bands at 105 k-points) and 52 s (bands at 393 k-points) on 16 vCPUs (AMD EPYC).", "r²SCAN single point with band energies (34 atoms, 24 k-points, bands at 1 k-point): 19 s on 4 vCPUs (AMD EPYC).", "Together these used 52 vCPU-minutes."]}}